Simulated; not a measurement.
{"material": "Si₀.₉₀₆₂₅Sn₀.₀₉₃₇₅/Ge on Si₀.₇₅Ge₀.₂₅(001)", "family": "junctions of silicon, germanium and tin", "design": {"substrate": "Si0.75Ge0.25", "face": "001", "first": "Si0.90625Sn0.09375", "second": "Ge"}, "junction": "Si₀.₉₀₆₂₅Sn₀.₀₉₃₇₅/Ge on Si₀.₇₅Ge₀.₂₅(001)", "substrate": "Si0.75Ge0.25", "face": "001", "method": "VASP 6.6.1, with our DFT code for larger cells. Each layer is strained to the substrate's lattice and relaxed in r²SCAN+rVV10. Its band edges are HSE06's, plus the shift that spin–orbit coupling gives the valence edge in r²SCAN. A superlattice of the two, relaxed in r²SCAN, lines them up. An alloy's conduction edge is the centre of its lowest unfolded valley. An alloy's valence edge comes from the centre of its cell's three top levels, split again by the standard three-band formula, with its parents' calculated splitting under this strain and the cell's own strength of spin–orbit coupling. For the first layer, our DFT code then relaxed the small cell and several random ones of 256 atoms in r²SCAN+rVV10, under the same strain, and calculated their levels in HSE06. The random cells' mean edges take the place of the small cell's. They are lined up with that cell by the mean potential at their atoms. The two programs' energies are matched at the small cell's highest filled and lowest empty levels, and our DFT code's unfolded weights are scaled to match VASP's in the small cell. The superlattice, the spin–orbit shift and the structures that are shown are the small cell's. In each random cell, the top levels that the strain leaves within 0.1 eV of the highest are averaged and split again, and a valley's centre leaves out levels over 1 eV above its median.", "check_against_measurements": {"summary": "Against 19 measured junctions on (001), the barrier for holes missed by 0.10 eV on average, which passed narrowly. Most were measured by only one laboratory each, 17 have pure silicon as one side, and only three differ in tin, by up to 10%. The four barriers for electrons all join silicon to alloys with at most 35% germanium, so those in germanium-rich or tin alloys are unchecked, as are junctions of germanium with its tin alloys, the (110) face and the gaps.", "properties": {"barrier for holes": {"bar": "met", "least_change_taken_as_resolved": "0.2 eV"}, "barrier for electrons": {"bar": "missed, with only four measured junctions against the six needed, though those were 0.05 eV off on average", "least_change_taken_as_resolved": "0.2 eV"}}}, "limits": "The atoms are at rest and the interfaces abrupt. Each layer is taken as coherent and uniform, whether or not it could be grown so. This method's gaps are mostly too small, by up to about 0.3 eV in cubic III–V compounds, 0.5 in cubic II–VI ones and 0.9 in ZnO, so it can close a narrow gap that is really open. The random cells' standard errors are only from the scatter between them, and their edges aren't known to have converged with their size. A widely spread valley's centre is only a rough stand-in for a band edge, since real states lie below it. It depends a little on how the two programs' energies are matched, and on how far up its levels are counted. Alloys of very unlike anions can have partly localised states above their valence edge. The check against measurements was made without the larger cells, so it doesn't test that step.", "definition": "A barrier is the step in energy that a carrier meets in passing from the first layer into the second, as the mean of the superlattice's two interfaces. For electrons it is the second layer's conduction edge less the first's, and for holes the first layer's valence edge less the second's.", "barriers_eV": {"HSE06": {"electrons": 0.44, "holes": -0.684}, "HSE06 with spin–orbit coupling": {"electrons": 0.44, "holes": -0.723}}, "alignment_as_calculated": "of type II, with electrons in the first layer and holes in the second, whose edges lie 0.14 eV apart (within the method's error of touching)", "first_layer": {"material": "Si0.90625Sn0.09375", "cell": "one special quasirandom structure of 32 atoms, and 4 random cells of 256 for its edges", "unstrained_a_by_Vegards_law_A": 5.535, "mean_strain_in_plane_percent": -0.89, "strain_along_growth_axis_percent": 0.58, "mean_tensile_stress_in_plane_GPa": -1.4, "mean_bond_lengths_A": {"Si–Si": 2.36, "Si–Sn": 2.518, "Sn–Sn": 2.683}, "band_gap_eV": {"HSE06": 0.926, "HSE06 with spin–orbit coupling": 0.866}, "standard_errors_of_the_random_cells_mean_eV": {"valence_edge": 0.012, "conduction_edge": 0.001, "gap": 0.012}, "HSE06_valleys_above_conduction_edge_eV": {"Δ": [0.0, 0.0, 0.13], "X": [0.12, 0.12, 0.25], "L": [0.94, 0.94, 0.94, 0.94], "Γ": [1.93]}, "splitting_of_top_two_valence_bands_from_its_parents_under_this_strain_eV": 0.061, "small_cells_own_highest_level_above_the_valence_edge_eV": 0.136, "structure_before_relaxing": {"cell_A": [[7.758, 0.0, 0.0], [0.0, 7.758, 0.0], [0.0, 0.0, 11.163]], "symbols": ["Si", "Si", "Si", "Si", "Si", "Si", "Si", "Si", "Si", "Si", "Si", "Si", "Si", "Si", "Si", "Si", "Si", "Si", "Si", "Si", "Si", "Si", "Sn", "Si", "Si", "Si", "Si", "Si", "Si", "Sn", "Si", "Sn"], "positions_A": [[0.0, 0.0, 0.698], [1.94, 0.0, 2.093], [1.94, 1.94, 3.488], [0.0, 1.94, 4.884], [0.0, 0.0, 6.279], [1.94, 0.0, 7.675], [1.94, 1.94, 9.07], [0.0, 1.94, 10.465], [0.0, 3.879, 0.698], [1.94, 3.879, 2.093], [1.94, 5.819, 3.488], [0.0, 5.819, 4.884], [0.0, 3.879, 6.279], [1.94, 3.879, 7.675], [1.94, 5.819, 9.07], [0.0, 5.819, 10.465], [3.879, 0.0, 0.698], [5.819, 0.0, 2.093], [5.819, 1.94, 3.488], [3.879, 1.94, 4.884], [3.879, 0.0, 6.279], [5.819, 0.0, 7.675], [5.819, 1.94, 9.07], [3.879, 1.94, 10.465], [3.879, 3.879, 0.698], [5.819, 3.879, 2.093], [5.819, 5.819, 3.488], [3.879, 5.819, 4.884], [3.879, 3.879, 6.279], [5.819, 3.879, 7.675], [5.819, 5.819, 9.07], [3.879, 5.819, 10.465]]}, "structure_after_relaxing": {"cell_A": [[7.758, 0.0, 0.0], [0.0, 7.758, 0.0], [0.0, 0.0, 11.134]], "symbols": ["Si", "Si", "Si", "Si", "Si", "Si", "Si", "Si", "Si", "Si", "Si", "Si", "Si", "Si", "Si", "Si", "Si", "Si", "Si", "Si", "Si", "Si", "Sn", "Si", "Si", "Si", "Si", "Si", "Si", "Sn", "Si", "Sn"], "positions_A": [[0.042, -0.011, 0.745], [1.921, -0.005, 2.143], [1.921, 1.918, 3.475], [0.021, 1.916, 4.836], [0.025, 0.002, 6.209], [1.921, 0.015, 7.63], [1.932, 1.936, 9.056], [0.132, 1.932, 10.566], [0.021, 3.903, 0.724], [1.919, 3.884, 2.145], [1.937, 5.837, 3.46], [0.035, 5.833, 4.821], [0.134, 3.868, 6.109], [1.916, 3.857, 7.621], [1.831, 5.816, 8.937], [0.034, 5.844, 10.454], [3.844, 0.088, 0.85], [5.84, 0.018, 2.119], [5.838, 1.939, 3.504], [3.858, 1.916, 4.84], [3.858, -0.022, 6.236], [5.841, -0.074, 7.527], [5.806, 1.834, 9.165], [3.731, 1.928, 10.58], [3.858, 3.796, 0.828], [5.838, 3.86, 2.117], [5.818, 5.817, 3.48], [3.841, 5.831, 4.821], [3.739, 3.886, 6.137], [5.833, 3.959, 7.527], [5.949, 5.942, 9.035], [3.866, 5.837, 10.451]]}}, "second_layer": {"material": "Ge", "cell": "four atoms", "unstrained_a_by_Vegards_law_A": 5.65, "mean_strain_in_plane_percent": -2.9, "strain_along_growth_axis_percent": 2.15, "mean_tensile_stress_in_plane_GPa": -4.7, "mean_bond_lengths_A": {"Ge–Ge": 2.417}, "band_gap_eV": {"HSE06": 0.681, "HSE06 with spin–orbit coupling": 0.583}, "HSE06_valleys_above_conduction_edge_eV": {"Δ": [-0.0, -0.0, 0.51], "L": [0.06, 0.06, 0.06, 0.06], "X": [0.22, 0.22, 0.67], "Γ": [0.43]}, "r2SCAN_splitting_of_top_two_valence_bands_eV": 0.148, "structure_before_relaxing": {"cell_A": [[3.879, 0.0, 0.0], [0.0, 3.879, 0.0], [0.0, 0.0, 5.809]], "symbols": ["Ge", "Ge", "Ge", "Ge"], "positions_A": [[0.0, 0.0, 0.726], [1.94, 0.0, 2.178], [1.94, 1.94, 3.63], [0.0, 1.94, 5.083]]}, "structure_after_relaxing": {"cell_A": [[3.879, 0.0, 0.0], [0.0, 3.879, 0.0], [0.0, 0.0, 5.771]], "symbols": ["Ge", "Ge", "Ge", "Ge"], "positions_A": [[-0.0, -0.0, 0.721], [1.94, 0.0, 2.164], [1.94, 1.94, 3.607], [0.0, 1.94, 5.05]]}}, "superlattice_before_relaxing": {"cell_A": [[7.758, 0.0, 0.0], [0.0, 7.758, 0.0], [0.0, 0.0, 34.016]], "symbols": ["Si", "Si", "Si", "Si", "Si", "Si", "Si", "Si", "Si", "Si", "Si", "Si", "Si", "Si", "Si", "Si", "Si", "Si", "Si", "Si", "Si", "Si", "Sn", "Si", "Si", "Si", "Si", "Si", "Si", "Sn", "Si", "Sn", "Si", "Si", "Si", "Si", "Si", "Si", "Si", "Si", "Si", "Si", "Si", "Si", "Si", "Si", "Si", "Si", "Ge", "Ge", "Ge", "Ge", "Ge", "Ge", "Ge", "Ge", "Ge", "Ge", "Ge", "Ge", "Ge", "Ge", "Ge", "Ge", "Ge", "Ge", "Ge", "Ge", "Ge", "Ge", "Ge", "Ge", "Ge", "Ge", "Ge", "Ge", "Ge", "Ge", "Ge", "Ge", "Ge", "Ge", "Ge", "Ge", "Ge", "Ge", "Ge", "Ge", "Ge", "Ge", "Ge", "Ge", "Ge", "Ge", "Ge", "Ge"], "positions_A": [[0.042, 7.747, 0.745], [1.921, 7.754, 2.143], [1.921, 1.918, 3.475], [0.021, 1.916, 4.836], [0.025, 0.002, 6.209], [1.921, 0.015, 7.63], [1.932, 1.936, 9.056], [0.132, 1.932, 10.566], [0.021, 3.903, 0.724], [1.919, 3.884, 2.145], [1.937, 5.837, 3.46], [0.035, 5.833, 4.821], [0.134, 3.868, 6.109], [1.916, 3.857, 7.621], [1.831, 5.816, 8.937], [0.034, 5.844, 10.454], [3.844, 0.088, 0.85], [5.84, 0.018, 2.119], [5.838, 1.939, 3.504], [3.858, 1.916, 4.84], [3.858, 7.737, 6.236], [5.841, 7.684, 7.527], [5.806, 1.834, 9.165], [3.731, 1.928, 10.58], [3.858, 3.796, 0.828], [5.838, 3.86, 2.117], [5.818, 5.817, 3.48], [3.841, 5.831, 4.821], [3.739, 3.886, 6.137], [5.833, 3.959, 7.527], [5.949, 5.942, 9.035], [3.866, 5.837, 10.451], [0.042, 7.747, 11.88], [1.921, 7.754, 13.277], [1.921, 1.918, 14.61], [0.021, 1.916, 15.971], [0.021, 3.903, 11.858], [1.919, 3.884, 13.279], [1.937, 5.837, 14.594], [0.035, 5.833, 15.955], [3.844, 0.088, 11.984], [5.84, 0.018, 13.253], [5.838, 1.939, 14.639], [3.858, 1.916, 15.975], [3.858, 3.796, 11.962], [5.838, 3.86, 13.251], [5.818, 5.817, 14.614], [3.841, 5.831, 15.955], [0.0, 0.0, 17.423], [1.94, 0.0, 18.866], [1.94, 1.94, 20.309], [0.0, 1.94, 21.751], [0.0, 0.0, 23.194], [1.94, 0.0, 24.637], [1.94, 1.94, 26.08], [0.0, 1.94, 27.523], [0.0, 0.0, 28.966], [1.94, 0.0, 30.408], [1.94, 1.94, 31.851], [0.0, 1.94, 33.294], [0.0, 3.879, 17.423], [1.94, 3.879, 18.866], [1.94, 5.819, 20.309], [0.0, 5.819, 21.751], [0.0, 3.879, 23.194], [1.94, 3.879, 24.637], [1.94, 5.819, 26.08], [0.0, 5.819, 27.523], [0.0, 3.879, 28.966], [1.94, 3.879, 30.408], [1.94, 5.819, 31.851], [0.0, 5.819, 33.294], [3.879, 0.0, 17.423], [5.819, 0.0, 18.866], [5.819, 1.94, 20.309], [3.879, 1.94, 21.751], [3.879, 0.0, 23.194], [5.819, 0.0, 24.637], [5.819, 1.94, 26.08], [3.879, 1.94, 27.523], [3.879, 0.0, 28.966], [5.819, 0.0, 30.408], [5.819, 1.94, 31.851], [3.879, 1.94, 33.294], [3.879, 3.879, 17.423], [5.819, 3.879, 18.866], [5.819, 5.819, 20.309], [3.879, 5.819, 21.751], [3.879, 3.879, 23.194], [5.819, 3.879, 24.637], [5.819, 5.819, 26.08], [3.879, 5.819, 27.523], [3.879, 3.879, 28.966], [5.819, 3.879, 30.408], [5.819, 5.819, 31.851], [3.879, 5.819, 33.294]]}, "superlattice_after_relaxing": {"cell_A": [[7.758, 0.0, 0.0], [0.0, 7.758, 0.0], [0.0, 0.0, 34.016]], "symbols": ["Si", "Si", "Si", "Si", "Si", "Si", "Si", "Si", "Si", "Si", "Si", "Si", "Si", "Si", "Si", "Si", "Si", "Si", "Si", "Si", "Si", "Si", "Sn", "Si", "Si", "Si", "Si", "Si", "Si", "Sn", "Si", "Sn", "Si", "Si", "Si", "Si", "Si", "Si", "Si", "Si", "Si", "Si", "Si", "Si", "Si", "Si", "Si", "Si", "Ge", "Ge", "Ge", "Ge", "Ge", "Ge", "Ge", "Ge", "Ge", "Ge", "Ge", "Ge", "Ge", "Ge", "Ge", "Ge", "Ge", "Ge", "Ge", "Ge", "Ge", "Ge", "Ge", "Ge", "Ge", "Ge", "Ge", "Ge", "Ge", "Ge", "Ge", "Ge", "Ge", "Ge", "Ge", "Ge", "Ge", "Ge", "Ge", "Ge", "Ge", "Ge", "Ge", "Ge", "Ge", "Ge", "Ge", "Ge"], "positions_A": [[-0.019, 7.759, 0.745], [1.946, 7.761, 2.041], [1.955, 1.903, 3.425], [0.028, 1.909, 4.778], [0.031, 0.008, 6.182], [1.918, 0.018, 7.619], [1.931, 1.936, 9.048], [0.14, 1.93, 10.566], [-0.007, 3.873, 0.766], [1.946, 3.869, 2.099], [1.941, 5.846, 3.398], [0.053, 5.835, 4.798], [0.143, 3.857, 6.075], [1.912, 3.852, 7.609], [1.828, 5.816, 8.922], [0.04, 5.85, 10.447], [3.899, -0.004, 0.734], [5.813, -0.008, 2.124], [5.806, 1.934, 3.483], [3.853, 1.91, 4.839], [3.854, 7.733, 6.23], [5.846, 7.686, 7.511], [5.806, 1.831, 9.165], [3.722, 1.924, 10.582], [3.887, 3.877, 0.756], [5.814, 3.879, 2.128], [5.816, 5.815, 3.501], [3.824, 5.834, 4.806], [3.732, 3.888, 6.126], [5.839, 3.956, 7.51], [5.952, 5.945, 9.025], [3.861, 5.843, 10.445], [0.058, 7.746, 11.889], [1.914, 7.751, 13.341], [1.908, 1.956, 14.648], [-0.008, 1.948, 16.007], [0.027, 3.908, 11.846], [1.914, 3.895, 13.284], [1.935, 5.81, 14.662], [-0.021, 5.816, 15.973], [3.824, 0.089, 12.002], [5.843, 0.024, 13.233], [5.851, 1.944, 14.617], [3.887, 1.948, 15.949], [3.852, 3.798, 11.957], [5.842, 3.861, 13.228], [5.82, 5.82, 14.577], [3.897, 5.816, 15.965], [-0.008, -0.005, 17.377], [1.945, -0.003, 18.818], [1.941, 1.94, 20.271], [0.003, 1.939, 21.732], [0.002, 0.0, 23.187], [1.938, 0.0, 24.644], [1.939, 1.939, 26.097], [0.001, 1.938, 27.551], [0.002, -0.001, 29.006], [1.939, -0.001, 30.466], [1.939, 1.939, 31.921], [-0.012, 1.942, 33.369], [-0.013, 3.89, 17.388], [1.945, 3.885, 18.821], [1.945, 5.821, 20.278], [0.002, 5.82, 21.731], [0.001, 3.88, 23.186], [1.938, 3.879, 24.643], [1.939, 5.819, 26.096], [0.002, 5.819, 27.55], [0.004, 3.879, 29.002], [1.939, 3.877, 30.463], [1.937, 5.816, 31.919], [-0.008, 5.811, 33.374], [3.887, 0.006, 17.355], [5.813, 0.002, 18.834], [5.817, 1.938, 20.288], [3.875, 1.939, 21.736], [3.877, 0.002, 23.192], [5.82, 0.001, 24.642], [5.819, 1.939, 26.098], [3.878, 1.938, 27.551], [3.877, -0.001, 29.007], [5.82, -0.003, 30.457], [5.82, 1.944, 31.898], [3.892, 1.942, 33.365], [3.892, 3.878, 17.365], [5.813, 3.88, 18.845], [5.812, 5.823, 20.288], [3.877, 5.82, 21.742], [3.878, 3.878, 23.191], [5.82, 3.878, 24.642], [5.819, 5.819, 26.097], [3.877, 5.819, 27.55], [3.875, 3.879, 29.003], [5.82, 3.879, 30.446], [5.821, 5.811, 31.903], [3.888, 5.81, 33.364]]}, "run_times": ["r²SCAN+rVV10 relaxation of the 32-atom cell in our DFT code (32 atoms): 11 s on 16 vCPUs (AMD EPYC).", "HSE06 levels of the 32-atom cell in our DFT code (32 atoms): 15 s on 16 vCPUs (AMD EPYC).", "r²SCAN+rVV10 relaxation of a random cell of 256 atoms in our DFT code, 4 runs (256 atoms): 108 to 124 s each on 32 vCPUs (AMD EPYC, Intel Xeon).", "HSE06 levels of a random cell of 256 atoms in our DFT code, 4 runs (256 atoms): 16 to 20 s each on one H200."]}